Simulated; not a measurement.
{"material": "Pm-3m VRh₃(100) on Fm-3m TiN(100)", "family": "joints between two conductors", "design": {"substrate": "TiN", "film": "VRh3", "fit": 1}, "method": "One abrupt interface between two stoichiometric slabs in vacuum, at 0 K, with the film strained to the substrate. Indices are on the axes of each space group's standard setting. Each crystal was relaxed beforehand in r²SCAN+rVV10 in VASP. The learned potential PET-MAD ranked its faces and endings, and with D3 chose the arrangement, and but for magnetic metals and some other magnets set the film's thinning and inner displacements and each slab's far face, which DFT holds as they are. r²SCAN+rVV10 in our DFT code (PAW, 480 eV, dipole correction) relaxed up to 6 Å on each side of the interface, and the same atoms of each slab alone, for up to three pairs of endings. The values are those of the pair with the highest work of separation less the cost of its two cuts, which is the potential's less what the bare slabs gain in DFT.", "check_against_measurements": {"summary": "The works were compared with published values for 30 pairs. The 6 pairs of solid elements, whose values rest on estimated surface energies, were 0.27 J/m² off (root mean square), but the 24 of a metal on a carbide, nitride or boride, mostly measured as liquid drops and then raised by 28% (the median by which the solid metals' calculated surface energies exceed their liquids' measured surface tensions), were 1.3 J/m² too high on average, and their differences hardly beat predicting none (1.15 against 1.26 J/m²). The work functions of 41 faces, nearly all of elements, were 0.31 eV off, and 0.11 eV too low on average. Works between other compounds, and the distance, are unchecked. About a fifth of the library was added after this comparison: most of its magnets, ordered alloys and semimetals, every crystal of over 24 atoms, and those with Pr, Nd or a noble gas.", "properties": {"work of separation": {"bar": "missed, with an error in a change of 1.18 J/m², against a bar of 0.45 and 1.44 for predicting no change", "least_change_taken_as_resolved": "1.45 J/m²"}, "contact potential": {"bar": "missed, with an error in a change of 0.41 eV, against a bar of 0.30 and 0.82 for predicting no change", "least_change_taken_as_resolved": "0.45 eV"}}}, "warnings": ["Nothing tests how far the two crystals would react in time, or whether this interface could be grown. Other faces, endings or oxygen contents can give very different values."], "substrate": {"formula": "TiN", "space_group": "Fm-3m", "lattice_lengths_A": [4.233, 4.233, 4.233], "face": "(100)", "cells_in_the_ending": 1, "outer_planes_before_relaxing": "TiN, TiN at 2.1 Å", "on_the_relaxed_bare_face": "each element's outermost atom lies at a depth of 0.0 Å for N and 0.2 Å for Ti", "bare_work_function_eV": 2.81}, "film": {"formula": "VRh3", "space_group": "Pm-3m", "lattice_lengths_A": [3.769, 3.769, 3.769], "face": "(100)", "cells_in_the_ending": 1, "outer_planes_before_relaxing": "VRh, Rh₂ at 1.9 Å", "on_the_relaxed_bare_face": "each element's outermost atom lies at a depth of 0.0 Å for Rh and 0.2 Å for V", "note": "The lattice lengths are the unstrained crystal's, and the bare levels the strained film's.", "bare_work_function_eV": 5.01}, "fit": "5 cells of VRh₃(100) on 8 of TiN(100), with [02-1] along [001], in 71.7 Å² and 176 atoms; the film is strained by +0.4% and +0.4% in the plane and −0.3% along its normal", "values": {"work_of_separation_J_per_m2": 3.04, "shortest_distance_across_A": 2.04, "contact_potential_eV": 2.2}, "standard_errors": {}, "definitions": {"work_of_separation_J_per_m2": "The energy to part the interface into two relaxed slabs, with the film still strained.", "shortest_distance_across_A": "The shortest distance between an atom of the substrate and one of the film.", "contact_potential_eV": "The film's work function less the substrate's, on the bare faces that join."}, "search": ["the learned potential PET-MAD, with D3's dispersion, relaxed 32 placings of 2 pairs of endings, and has a work of separation of 3.27 J/m² for this one", "TiN ends, before relaxing and in one cell of its face, in TiN, TiN at 2.1 Å", "VRh₃ ends, before relaxing and in one cell of its face, in VRh, Rh₂ at 1.9 Å"], "other_endings": ["in the same DFT with VRh₃ ending in Rh₂, VRh at 1.9 Å, which ranks 0.40 J/m² behind: contact potential +1.89 eV and work of separation 2.64 J/m², with a bare work function of 4.69 eV for VRh₃ and Rh–N nearest across (its joined cell's furthest atom, of Rh, moved 0.26 Å)"], "bonding": "shortest distance across 2.04 Å (V–N, the film's atom first); contacts within 1.17 times their covalent radii and 0.7 Å of both atoms' shortest: V–N 5.6 per nm² at 2.04 Å, Rh–N 5.6 per nm² at 2.07 Å, Rh–Ti 12.6 per nm² at 2.42–2.75 Å, V–Ti 1.4 per nm² at 2.78 Å", "structure": {"cell_A": [[5.986, 5.986, 0.0], [-5.986, 5.986, 0.0], [0.0, 0.0, 40.32]], "symbols": "Ti N Ti N Ti N Ti N Ti N Ti N Ti N Ti N Ti N Ti N Ti N Ti N Ti N Ti N Ti N Ti N Ti N Ti N Ti N Ti N Ti N Ti N Ti N Ti N Ti N Ti N Ti N Ti N Ti N Ti N Ti N Ti N Ti N Ti N Ti N Ti N Ti N Ti N Ti N Ti N Ti N Ti N Ti N Ti N Ti N Ti N Ti N Ti N Rh Rh V Rh Rh Rh V Rh Rh Rh V Rh Rh Rh V Rh Rh Rh V Rh Rh Rh V Rh Rh Rh V Rh Rh Rh V Rh Rh Rh V Rh Rh Rh V Rh Rh Rh V Rh Rh Rh V Rh Rh Rh V Rh Rh Rh V Rh Rh Rh V Rh Rh Rh V Rh Rh Rh V Rh Rh Rh V Rh Rh Rh V Rh Rh Rh V Rh", "substrate_atoms": 96, "positions_from_the_learned_potential_A": [[-1.5, 4.49, 7.42], [-2.99, 2.99, 7.24], [2.99, 8.98, 9.43], [-1.5, 4.49, 9.41], [-1.5, 4.49, 11.51], [2.99, 8.98, 11.54], [2.99, 8.98, 13.62], [-1.5, 4.49, 13.62], [-1.5, 4.48, 15.7], [2.99, 8.98, 15.76], [-2.99, 2.99, 17.92], [-1.5, 4.47, 17.75], [-1.5, 7.48, 7.42], [-2.99, 5.99, 7.24], [-3.0, 5.98, 9.43], [-1.5, 7.48, 9.41], [-1.5, 7.48, 11.51], [-2.99, 5.98, 11.54], [-2.99, 5.99, 13.64], [-1.5, 7.48, 13.64], [-1.51, 7.48, 15.78], [-2.99, 5.98, 15.76], [-2.99, 5.97, 17.86], [-1.49, 7.46, 17.88], [-4.49, 7.48, 7.42], [-5.98, 5.99, 7.24], [5.98, 5.98, 9.43], [-4.49, 7.48, 9.41], [1.49, 1.5, 11.51], [-0.0, 11.97, 11.54], [5.98, 5.99, 13.63], [-4.49, 7.48, 13.64], [1.5, 1.5, 15.78], [0.0, 11.97, 15.72], [5.99, 5.99, 17.78], [1.47, 1.49, 17.88], [1.5, 4.49, 7.42], [0.0, 2.99, 7.24], [-0.0, 2.99, 9.43], [1.5, 4.49, 9.41], [1.49, 4.49, 11.51], [-0.0, 2.99, 11.54], [0.0, 2.99, 13.64], [1.5, 4.49, 13.64], [1.5, 4.49, 15.77], [0.0, 2.99, 15.76], [-0.02, 2.99, 17.86], [1.49, 4.51, 17.88], [1.5, 7.48, 7.42], [0.0, 5.99, 7.24], [-0.0, 5.98, 9.43], [1.5, 7.48, 9.41], [1.49, 7.48, 11.51], [-0.0, 5.98, 11.54], [-0.0, 5.99, 13.63], [1.5, 7.48, 13.62], [1.5, 7.49, 15.7], [-0.0, 5.98, 15.72], [0.0, 5.98, 17.78], [1.5, 7.5, 17.75], [1.5, 10.47, 7.42], [0.0, 8.98, 7.24], [-0.0, 8.98, 9.43], [1.5, 10.47, 9.41], [1.49, 10.47, 11.51], [-0.0, 8.98, 11.54], [-0.01, 8.98, 13.64], [1.5, 10.47, 13.62], [-4.48, 4.49, 15.7], [0.0, 8.98, 15.76], [0.02, 8.98, 17.86], [-4.47, 4.48, 17.75], [-1.5, 10.47, 7.42], [-2.99, 8.98, 7.24], [2.99, 2.99, 9.43], [-1.5, 10.47, 9.41], [4.49, 4.49, 11.51], [-2.99, 8.98, 11.54], [2.99, 2.99, 13.65], [-1.5, 10.47, 13.64], [-1.5, 10.47, 15.77], [-2.99, 8.98, 15.79], [2.99, 2.99, 17.95], [-1.47, 10.48, 17.88], [4.49, 7.48, 7.42], [2.99, 5.99, 7.24], [2.99, 5.98, 9.43], [4.49, 7.48, 9.41], [4.49, 7.48, 11.51], [2.99, 5.98, 11.54], [2.99, 5.98, 13.64], [4.49, 7.48, 13.62], [4.48, 7.48, 15.7], [2.99, 5.98, 15.76], [2.99, 6.0, 17.86], [4.48, 7.49, 17.75], [-3.58, 7.17, 33.08], [-5.98, 5.98, 33.08], [0.61, 1.79, 31.4], [-4.19, 5.38, 31.31], [-3.59, 7.18, 29.44], [0.0, 11.96, 29.44], [0.6, 1.79, 27.6], [-4.18, 5.38, 27.6], [-3.59, 7.18, 25.72], [0.01, 11.96, 25.72], [0.63, 1.74, 23.89], [-4.26, 5.36, 23.86], [-3.63, 7.14, 22.08], [0.0, 11.96, 21.74], [1.19, 1.42, 19.88], [-4.58, 4.76, 19.76], [0.01, 5.98, 33.08], [-2.39, 4.78, 33.08], [-1.78, 6.58, 31.4], [-0.6, 4.18, 31.31], [0.0, 5.98, 29.44], [-2.39, 4.78, 29.44], [-1.79, 6.58, 27.6], [-0.59, 4.18, 27.6], [0.01, 5.98, 25.72], [-2.39, 4.78, 25.72], [-1.74, 6.6, 23.9], [-0.61, 4.26, 23.86], [0.01, 5.98, 21.75], [-2.43, 4.86, 22.05], [-1.41, 7.17, 19.88], [-1.22, 4.57, 19.76], [1.21, 9.57, 33.08], [-1.19, 8.37, 33.08], [-0.59, 10.17, 31.4], [0.6, 7.77, 31.31], [1.2, 9.57, 29.44], [-1.19, 8.37, 29.44], [-0.59, 10.17, 27.6], [0.6, 7.77, 27.6], [1.2, 9.57, 25.72], [-1.19, 8.37, 25.72], [-0.61, 10.22, 23.9], [0.62, 7.7, 23.86], [1.12, 9.53, 22.04], [-1.16, 8.32, 22.09], [-1.2, 10.56, 19.88], [1.22, 7.39, 19.76], [-1.19, 2.39, 33.08], [2.4, 7.18, 33.08], [-2.98, 2.99, 31.4], [4.19, 6.58, 31.31], [-1.19, 2.39, 29.44], [2.4, 7.17, 29.44], [3.0, 8.97, 27.6], [4.2, 6.58, 27.6], [-1.19, 2.39, 25.72], [2.4, 7.18, 25.72], [3.0, 8.97, 23.76], [4.27, 6.6, 23.86], [-1.11, 2.43, 22.05], [2.45, 7.1, 22.04], [2.99, 8.98, 20.65], [4.58, 7.21, 19.76], [3.6, 4.78, 33.08], [1.21, 3.59, 33.08], [1.81, 5.38, 31.4], [-2.99, 8.97, 31.31], [3.6, 4.78, 29.44], [1.2, 3.58, 29.44], [1.8, 5.38, 27.6], [-2.99, 8.97, 27.6], [3.6, 4.78, 25.72], [1.2, 3.58, 25.72], [1.75, 5.36, 23.89], [-2.99, 8.97, 23.86], [3.65, 4.81, 22.09], [1.17, 3.63, 22.08], [1.42, 4.79, 19.88], [-2.98, 8.98, 20.42]], "relaxed_positions_A": [[-1.5, 4.49, 7.42], [-2.99, 2.99, 7.24], [2.99, 8.98, 9.43], [-1.5, 4.49, 9.41], [-1.5, 4.49, 11.51], [2.99, 8.98, 11.54], [2.99, 8.98, 13.64], [-1.5, 4.49, 13.62], [-1.51, 4.48, 15.71], [2.99, 8.98, 15.79], [-2.99, 2.99, 17.9], [-1.5, 4.47, 17.81], [-1.5, 7.48, 7.42], [-2.99, 5.99, 7.24], [-3.0, 5.98, 9.43], [-1.5, 7.48, 9.41], [-1.5, 7.48, 11.51], [-2.99, 5.98, 11.54], [-3.0, 5.99, 13.65], [-1.5, 7.49, 13.63], [-1.5, 7.47, 15.78], [-3.0, 5.99, 15.79], [-3.0, 5.95, 17.87], [-1.5, 7.45, 17.93], [-4.49, 7.48, 7.42], [-5.98, 5.99, 7.24], [5.98, 5.98, 9.43], [-4.49, 7.48, 9.41], [1.49, 1.5, 11.51], [-0.0, 11.97, 11.54], [5.98, 5.99, 13.66], [-4.49, 7.48, 13.63], [1.49, 1.5, 15.78], [-0.0, 11.97, 15.76], [5.98, 5.99, 17.79], [1.46, 1.5, 17.93], [1.5, 4.49, 7.42], [0.0, 2.99, 7.24], [-0.0, 2.99, 9.43], [1.5, 4.49, 9.41], [1.49, 4.49, 11.51], [-0.0, 2.99, 11.54], [0.01, 2.99, 13.65], [1.5, 4.48, 13.63], [1.5, 4.5, 15.78], [-0.0, 2.99, 15.79], [-0.03, 2.99, 17.87], [1.5, 4.52, 17.93], [1.5, 7.48, 7.42], [0.0, 5.99, 7.24], [-0.0, 5.98, 9.43], [1.5, 7.48, 9.41], [1.49, 7.48, 11.51], [-0.0, 5.98, 11.54], [-0.0, 5.99, 13.66], [1.49, 7.48, 13.62], [1.5, 7.49, 15.71], [-0.0, 5.98, 15.76], [-0.0, 5.98, 17.79], [1.5, 7.5, 17.81], [1.5, 10.47, 7.42], [0.0, 8.98, 7.24], [-0.0, 8.98, 9.43], [1.5, 10.47, 9.41], [1.49, 10.47, 11.51], [-0.0, 8.98, 11.54], [-0.01, 8.98, 13.65], [1.49, 10.48, 13.62], [-4.48, 4.48, 15.71], [-0.0, 8.98, 15.79], [0.03, 8.98, 17.87], [-4.48, 4.48, 17.81], [-1.5, 10.47, 7.42], [-2.99, 8.98, 7.24], [2.99, 2.99, 9.43], [-1.5, 10.47, 9.41], [4.49, 4.49, 11.51], [-2.99, 8.98, 11.54], [2.99, 2.99, 13.66], [-1.5, 10.47, 13.63], [-1.49, 10.47, 15.78], [-2.99, 8.98, 15.81], [2.99, 2.99, 17.97], [-1.46, 10.47, 17.93], [4.49, 7.48, 7.42], [2.99, 5.99, 7.24], [2.99, 5.98, 9.43], [4.49, 7.48, 9.41], [4.49, 7.48, 11.51], [2.99, 5.98, 11.54], [2.99, 5.98, 13.65], [4.49, 7.48, 13.62], [4.47, 7.49, 15.71], [2.99, 5.98, 15.79], [2.99, 6.02, 17.87], [4.47, 7.49, 17.81], [-3.59, 7.18, 33.12], [-5.98, 5.98, 33.12], [0.61, 1.79, 31.44], [-4.19, 5.38, 31.35], [-3.59, 7.18, 29.47], [-0.0, 11.97, 29.47], [0.6, 1.79, 27.64], [-4.19, 5.38, 27.64], [-3.59, 7.18, 25.76], [0.0, 11.97, 25.76], [0.63, 1.74, 23.93], [-4.25, 5.38, 23.89], [-3.62, 7.13, 22.06], [0.0, 11.97, 21.87], [1.14, 1.42, 19.95], [-4.56, 4.84, 19.84], [0.0, 5.98, 33.12], [-2.39, 4.79, 33.12], [-1.79, 6.58, 31.44], [-0.6, 4.19, 31.35], [-0.0, 5.98, 29.47], [-2.4, 4.78, 29.47], [-1.8, 6.58, 27.64], [-0.6, 4.19, 27.64], [0.0, 5.98, 25.76], [-2.39, 4.79, 25.76], [-1.75, 6.62, 23.93], [-0.61, 4.25, 23.89], [0.0, 5.98, 21.87], [-2.43, 4.85, 22.08], [-1.42, 7.13, 19.94], [-1.14, 4.56, 19.84], [1.2, 9.57, 33.12], [-1.19, 8.38, 33.12], [-0.59, 10.17, 31.44], [0.6, 7.78, 31.35], [1.2, 9.57, 29.47], [-1.2, 8.38, 29.47], [-0.6, 10.17, 27.64], [0.6, 7.78, 27.64], [1.2, 9.57, 25.76], [-1.2, 8.38, 25.76], [-0.63, 10.22, 23.93], [0.61, 7.72, 23.89], [1.14, 9.54, 22.08], [-1.14, 8.34, 22.06], [-1.15, 10.55, 19.94], [1.14, 7.41, 19.84], [-1.19, 2.39, 33.12], [2.4, 7.18, 33.12], [-2.99, 2.99, 31.44], [4.19, 6.58, 31.35], [-1.2, 2.39, 29.47], [2.39, 7.18, 29.47], [2.99, 8.98, 27.64], [4.19, 6.58, 27.64], [-1.2, 2.39, 25.76], [2.39, 7.18, 25.76], [2.99, 8.98, 23.81], [4.25, 6.59, 23.89], [-1.14, 2.42, 22.08], [2.43, 7.12, 22.08], [2.99, 8.98, 20.68], [4.56, 7.12, 19.84], [3.6, 4.78, 33.12], [1.2, 3.59, 33.12], [1.8, 5.38, 31.44], [-2.99, 8.98, 31.35], [3.59, 4.79, 29.47], [1.2, 3.59, 29.47], [1.8, 5.38, 27.64], [-2.99, 8.98, 27.64], [3.59, 4.79, 25.76], [1.2, 3.59, 25.76], [1.75, 5.35, 23.93], [-2.99, 8.98, 23.86], [3.63, 4.84, 22.07], [1.14, 3.62, 22.06], [1.42, 4.84, 19.94], [-2.99, 8.98, 20.39]], "largest_force_eV_per_A": 0.041}, "run_times": ["structure search with the learned potential PET-MAD and D3 (176 atoms): 368 s on 16 vCPUs (AMD EPYC).", "r²SCAN+rVV10 relaxation of a slab in our DFT code, 5 runs (80 to 176 atoms): 62 to 622 s each on 16 vCPUs (AMD EPYC, Intel Xeon).", "r²SCAN+rVV10 single point of a slab in our DFT code, 2 runs (176 atoms): 224 to 304 s each on 60 vCPUs (AMD EPYC, Intel Xeon).", "r²SCAN+rVV10 single point of a slab in our DFT code, 3 runs (80 to 96 atoms): 61 to 163 s each on 16 vCPUs (AMD EPYC)."]}